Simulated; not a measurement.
{"title": "The residual resistivity of Al (fcc) with Ru on sites of Al, 5.8 for each 100 of all its sites", "composition, at.%": {"Al": 94.2, "Ru": 5.8}, "the perfect crystal": "Al (fcc), Fm-3m (225)", "series": ["The residual resistivity of Al (fcc) with Ru on sites of Al", "The residual resistivity of Al (fcc) with defects, about 6 for each 100 of all the crystal's sites", "The residual resistivity of metals with Ru on sites of the host, about 6 for each 100 of all the crystal's sites"], "method": "The Kubo–Greenwood formula, summed by our own script on the levels and velocities of plane-wave PAW DFT in VASP 6.6.1, in r²SCAN, PBEsol and LDA, all on structures that PBEsol relaxed at 400 eV on 2×2×2 k-points. Each method has one self-consistent run on each cell, on 8 other inequivalent k-points, at 400 eV, with a Gaussian smearing of 0.1 eV and the PBE PAW datasets Al and Ru. The runs have no spin, and no moments were tried. A periodic cell conducts perfectly by itself, so each one's conductivity, as a mean over directions, was summed with an added scattering rate η of 0.1 to 0.5 eV (a Lorentzian's half width), and fitted to 1/(ρ + aη) + cη. The result is the cells' mean ρ, and the extrapolation is our own. The atoms are at rest, so it leaves out phonons, as well as grain boundaries, surfaces, spin–orbit coupling and localisation beyond the cell.", "structures found by": "Three supercells of different shapes each had 208 Al sites. In each, 12 random Al atoms were replaced by Ru. Each cell was shaken and relaxed on the learned potential PET-MAD, and PBEsol then relaxed its atoms and its cell. The disorder is frozen in, and wasn't annealed. We didn't calculate whether the crystal would hold so much, or would hold it in this form, so a real film may instead have other defects, clusters or a second phase.", "our tests": "We compared about 680 of our results with about 3 defects for each 100 sites, in PBEsol, with the dilute limit by another method and program, which they needn't match exactly. In hosts with ample carriers, about 530 defects with no spin gave a median of 0.99 times that limit, with four fifths between 0.78 and 1.22 times, and all between 0.3 and 2.5. Another 70 weak scatterers, whose limit is under 5 µΩ·cm, gave 0.8 to 2.3 times, and 34 that were run with spin 0.2 to 1.9. In semimetals and other hosts with few carriers, 46 gave 0.1 to 3.3 times. That leaves out the cases that we call unresolved and ten whose guests lay in another place, and no larger amount was compared. The functionals share these errors, so their spread is no bound on them.", "lab check": "This method narrowly passed its lab check on crystals. r²SCAN (or PBEsol, for three with moments) was off by a factor of 1.32 on average, where our limit for passing is 1.35, against the measured residual resistivities of 21 crystals with 2 to 26% of vacancies or solutes. It gave 0.6 to 1.3 times the measured value, but 3.5 times for one nitride whose perfect crystal is unstable. It put in the right order all ten pairs that differ only in amount, and whose measured values differ by over 20%. None had interstitials or exchanged atoms, and none was of NiAl, TiN, Ru, Mo, Rh or Ir.", "results": {"r²SCAN": {"the residual resistivity, in µΩ·cm": 34.6, "the same from each cell alone, µΩ·cm": [37.6, 33.2, 33.0], "the same from η of 0.2 to 0.6 eV, µΩ·cm": 35.7, "the same for the perfect crystal, which should give zero, µΩ·cm": 0.0, "states at the Fermi level, per eV and atom": 0.36, "the perfect crystal's states there": 0.41}, "PBEsol": {"the residual resistivity, in µΩ·cm": 32.7, "the same from each cell alone, µΩ·cm": [35.4, 32.0, 30.6], "the same from η of 0.2 to 0.6 eV, µΩ·cm": 33.6, "the same for the perfect crystal, which should give zero, µΩ·cm": 0.1, "states at the Fermi level, per eV and atom": 0.39, "the perfect crystal's states there": 0.43}, "LDA": {"the residual resistivity, in µΩ·cm": 32.1, "the same from each cell alone, µΩ·cm": [34.8, 31.6, 29.9], "the same from η of 0.2 to 0.6 eV, µΩ·cm": 33.0, "the same for the perfect crystal, which should give zero, µΩ·cm": 0.1, "states at the Fermi level, per eV and atom": 0.39, "the perfect crystal's states there": 0.42}}, "the methods' range, as % of their mean": 8, "the resistivity over the number of defects for each 100 of all the sites, µΩ·cm": {"r²SCAN": 6.0, "PBEsol": 5.7, "LDA": 5.6}, "each element's rough share of the states at the Fermi level within the atoms' spheres, in r²SCAN, %": {"Al": 62, "Ru": 38}, "the relaxed cells, in PBEsol": {"density, g/cm³": 3.31, "the perfect crystal's density, g/cm³": 2.76, "swelling over the perfect crystal with as many sites, % by volume (unsure by 0.5 points or more)": -3.2, "the largest principal strain of any cell against the perfect crystal, at equal volumes, % (unsure by up to 2 points)": 0.5, "rms move of the atoms from their sites, Å": 0.09, "shortest and typical distance from an atom of the first element to the nearest of the second, Å": {"Ru–Ru": [3.05, 3.75], "Ru–Al": [2.6, 2.67], "Al–Al": [2.57, 2.75]}}, "the first cell": {"vectors, Å": [[4.001, -9.934, 9.978], [3.919, -7.934, -11.928], [13.898, 5.967, 0.049]], "atoms, Å": [["Al", 17.81, -3.96, -9.93], ["Al", 17.83, -5.93, -7.89], ["Al", 17.85, -7.91, -5.87], ["Al", 15.85, -11.89, -3.89], ["Al", 17.79, -9.99, -3.84], ["Al", 19.81, -7.99, -3.85], ["Al", 15.81, -13.77, -1.88], ["Al", 19.74, -9.96, -1.9], ["Al", 11.79, -5.86, -9.86], ["Al", 13.83, -3.9, -9.92], ["Al", 15.79, -1.96, -9.97], ["Al", 9.91, -9.94, -7.85], ["Al", 11.81, -7.93, -7.8], ["Al", 13.82, -5.95, -7.89], ["Al", 15.85, -3.94, -7.93], ["Al", 9.88, -11.93, -5.99], ["Al", 11.9, -10.05, -5.99], ["Al", 13.89, -7.95, -5.94], ["Al", 15.86, -5.93, -5.89], ["Al", 17.85, -3.93, -5.82], ["Al", 9.97, -13.84, -3.96], ["Al", 11.94, -11.87, -3.99], ["Al", 13.86, -9.97, -3.94], ["Al", 15.83, -8.0, -3.94], ["Al", 17.87, -5.92, -3.87], ["Al", 9.99, -15.8, -1.91], ["Al", 11.92, -13.78, -1.91], ["Al", 13.8, -11.88, -1.84], ["Al", 15.85, -10.01, -1.84], ["Al", 17.77, -7.93, -1.89], ["Al", 15.89, -11.95, 0.11], ["Al", 17.78, -9.95, 0.02], ["Al", 19.83, -7.95, 0.02], ["Al", 5.97, -7.91, -9.91], ["Al", 7.95, -5.94, -9.84], ["Al", 9.65, -3.69, -9.67], ["Al", 5.91, -9.9, -7.94], ["Al", 7.96, -8.01, -7.84], ["Al", 9.84, -5.97, -7.88], ["Al", 11.85, -3.89, -7.91], ["Al", 13.92, -1.92, -7.89], ["Al", 15.84, 0.01, -8.0], ["Al", 5.9, -11.84, -5.87], ["Al", 7.91, -9.9, -5.9], ["Al", 11.77, -5.94, -5.95], ["Al", 13.84, -3.9, -5.91], ["Al", 15.88, -1.92, -5.86], ["Al", 7.88, -11.83, -3.97], ["Al", 9.98, -9.94, -4.03], ["Al", 11.86, -7.96, -4.06], ["Al", 13.83, -5.99, -3.95], ["Al", 15.81, -3.99, -3.92], ["Al", 7.96, -13.85, -1.95], ["Al", 9.92, -11.88, -1.92], ["Al", 11.92, -9.93, -1.91], ["Al", 13.92, -7.99, -1.84], ["Al", 15.85, -6.0, -1.9], ["Al", 17.85, -3.91, -1.98], ["Al", 7.96, -15.87, 0.02], ["Al", 10.08, -13.84, 0.11], ["Al", 13.92, -10.02, 0.1], ["Al", 17.81, -5.99, 0.04], ["Al", 15.85, -9.91, 1.99], ["Al", 17.81, -7.98, 1.98], ["Al", 3.93, -7.94, -7.92], ["Al", 5.98, -5.94, -7.91], ["Al", 5.9, -7.96, -5.88], ["Al", 7.97, -6.01, -5.95], ["Al", 9.84, -3.88, -6.06], ["Al", 11.85, -1.95, -5.93], ["Al", 13.9, 0.01, -5.92], ["Al", 7.95, -8.02, -3.99], ["Al", 9.88, -5.99, -4.01], ["Al", 11.84, -3.95, -3.95], ["Al", 13.95, -1.89, -3.9], ["Al", 5.91, -11.85, -2.0], ["Al", 7.89, -9.92, -2.01], ["Al", 9.93, -8.01, -1.92], ["Al", 11.9, -6.0, -1.96], ["Al", 13.89, -3.96, -1.94], ["Al", 15.9, -1.88, -1.95], ["Al", 7.9, -11.91, 0.03], ["Al", 9.95, -9.96, 0.08], ["Al", 11.88, -7.89, 0.1], ["Al", 13.93, -6.0, 0.06], ["Al", 15.87, -3.94, 0.04], ["Al", 7.92, -13.9, 2.0], ["Al", 10.07, -12.0, 1.97], ["Al", 12.02, -10.04, 1.93], ["Al", 13.93, -7.93, 1.96], ["Al", 15.89, -6.03, 2.0], ["Al", 17.83, -3.96, 2.03], ["Al", 13.89, -9.95, 3.98], ["Al", 15.87, -8.0, 4.08], ["Al", 17.87, -6.02, 4.04], ["Al", 3.96, -5.94, -5.92], ["Al", 6.01, -3.94, -5.96], ["Al", 8.02, -2.04, -6.13], ["Al", 3.95, -7.88, -3.98], ["Al", 6.03, -5.9, -3.99], ["Al", 7.97, -3.92, -3.92], ["Al", 9.84, -1.99, -3.89], ["Al", 11.82, -0.03, -3.93], ["Al", 13.93, 1.91, -3.92], ["Al", 5.91, -7.95, -2.06], ["Al", 7.95, -6.03, -2.0], ["Al", 9.89, -3.92, -1.96], ["Al", 11.97, -1.93, -1.94], ["Al", 14.0, 0.01, -1.94], ["Al", 5.92, -9.91, 0.05], ["Al", 7.91, -7.97, 0.02], ["Al", 9.88, -5.92, 0.04], ["Al", 11.91, -3.93, 0.02], ["Al", 13.98, -1.87, 0.04], ["Al", 5.92, -11.95, 2.01], ["Al", 7.98, -9.98, 2.03], ["Al", 9.94, -7.93, 2.05], ["Al", 11.88, -5.9, 2.06], ["Al", 13.93, -3.95, 2.0], ["Al", 15.9, -1.9, 2.02], ["Al", 7.99, -11.98, 4.01], ["Al", 10.04, -10.01, 3.97], ["Al", 11.93, -7.93, 4.0], ["Al", 13.92, -5.95, 4.02], ["Al", 15.91, -3.97, 4.02], ["Al", 13.88, -7.95, 6.07], ["Al", 15.9, -5.97, 6.08], ["Al", 17.9, -3.96, 6.06], ["Al", 15.87, 1.93, -5.89], ["Al", 3.92, -4.02, -3.94], ["Al", 6.02, -2.02, -3.94], ["Al", 7.94, -0.08, -3.95], ["Al", 3.91, -5.97, -2.01], ["Al", 5.97, -3.97, -1.99], ["Al", 9.84, -0.07, -1.94], ["Al", 11.91, 1.96, -1.9], ["Al", 13.9, 3.94, -1.92], ["Al", 3.94, -7.86, 0.0], ["Al", 6.04, -5.92, 0.02], ["Al", 7.93, -3.92, -0.06], ["Al", 9.84, -2.01, 0.01], ["Al", 11.83, -0.03, 0.06], ["Al", 13.96, 1.92, 0.04], ["Al", 5.98, -7.91, 2.03], ["Al", 7.96, -5.92, 2.08], ["Al", 9.82, -3.94, 2.03], ["Al", 11.87, -2.01, 2.07], ["Al", 13.92, 0.01, 2.02], ["Al", 5.96, -9.93, 3.99], ["Al", 8.01, -7.98, 4.04], ["Al", 9.87, -5.75, 4.08], ["Al", 11.93, -3.97, 4.06], ["Al", 13.91, -1.98, 4.03], ["Al", 15.88, 0.01, 4.11], ["Al", 5.98, -11.9, 5.99], ["Al", 8.02, -9.96, 6.0], ["Al", 9.99, -7.96, 6.0], ["Al", 11.89, -5.87, 6.03], ["Al", 13.96, -3.98, 6.0], ["Al", 15.89, -2.01, 6.08], ["Al", 11.89, -7.86, 8.03], ["Al", 13.87, -5.88, 8.08], ["Al", 15.86, -3.98, 8.1], ["Al", 1.99, -4.08, -1.99], ["Al", 3.91, -2.02, -1.99], ["Al", 6.02, -0.06, -2.0], ["Al", 3.93, -4.01, -0.03], ["Al", 6.0, -2.01, -0.02], ["Al", 7.9, -0.04, 0.0], ["Al", 9.85, 1.97, 0.04], ["Al", 11.85, 4.01, 0.04], ["Al", 3.98, -5.93, 1.97], ["Al", 6.0, -3.96, 2.01], ["Al", 7.92, -2.0, 2.13], ["Al", 9.84, -0.05, 2.06], ["Al", 11.9, 1.98, 2.0], ["Al", 3.97, -7.93, 4.0], ["Al", 6.01, -5.91, 4.01], ["Al", 9.85, -2.16, 4.11], ["Al", 11.9, -0.02, 4.03], ["Al", 6.01, -7.89, 5.97], ["Al", 8.03, -5.78, 5.93], ["Al", 11.9, -2.05, 6.02], ["Al", 6.0, -9.9, 7.99], ["Al", 7.99, -7.9, 7.95], ["Al", 9.94, -5.85, 7.99], ["Al", 1.99, -1.94, 0.01], ["Al", 4.03, 0.0, -0.01], ["Al", 5.94, 2.05, 0.05], ["Al", 1.98, -4.02, 1.97], ["Al", 4.0, -2.03, 2.01], ["Al", 5.98, -0.02, 2.02], ["Al", 3.91, -3.97, 4.03], ["Al", 3.97, -5.94, 6.04], ["Al", 4.01, -7.94, 8.02], ["Al", 7.97, -17.84, -1.94], ["Ru", 17.84, -11.9, -1.91], ["Ru", 9.88, -7.97, -5.92], ["Ru", 11.8, -11.8, -0.05], ["Ru", 15.88, -7.97, 0.01], ["Ru", 14.07, -11.82, 2.12], ["Ru", 7.87, -4.14, -7.84], ["Ru", 5.9, -9.91, -3.96], ["Ru", 15.87, 0.01, -4.0], ["Ru", 15.93, 0.05, 0.14], ["Ru", 7.93, -1.99, -1.93], ["Ru", 7.82, -3.96, 3.94], ["Ru", 10.03, -3.96, 6.09]]}, "run_times": ["relaxations with the learned potential PET-MAD, and not DFT, 4 runs (208 atoms): 49 to 56 s each on 4 vCPUs (AMD EPYC).", "PBEsol relaxation, in VASP, 4 runs (208 atoms): 243 to 969 s each on 32 vCPUs (AMD EPYC).", "r²SCAN single point with optical matrix elements, in VASP, 6 runs (208 atoms): 614 to 1,938 s each on 32 vCPUs (AMD EPYC).", "PBEsol single point with optical matrix elements, in VASP, 6 runs (208 atoms): 307 to 1,106 s each on 32 vCPUs (AMD EPYC, Intel Xeon).", "LDA single point with optical matrix elements, in VASP, 6 runs (208 atoms): 200 to 894 s each on 32 vCPUs (AMD EPYC, Intel Xeon)."]}